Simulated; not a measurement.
{"formula": "CuP3O9", "space_group": "Cc", "property": "relaxed structure and formation energy", "method": {"name": "r²SCAN", "program": "dft", "known_error": "On oxides and halides in our tests, it missed measured formation enthalpies by 0.07 eV per atom and volumes by 1% on average. Its competing phases and elements may have used one too. Put on one zero, their energies agreed within 0.13 meV per atom in nine of ten, but about one magnetic run in fifty ended in another state."}, "notes": ["The hull is built from a list of measured and predicted phases of these elements, in the same method. Most of those were relaxed by a learned potential and then loosely by DFT, which in a few left the potential's cell as it was.", "In our tests the cohesive energies of 22 transition metals missed by 0.4 eV per atom on average, and a compound carries its elements' errors in proportion.", "A label such as P1 counts that element's sites, in the structure's order.", "The formation energy is relative to fcc Cu, black P (measured enthalpies usually start from red P or else from white P, which lies higher) and O₂ molecules.", "r²SCAN can choose the wrong magnetic order, or give one to a crystal that really has none."], "caution": "Some of these results are doubtful; see the notes after them.", "structure": {"cell": {"a": 12.91, "b": 6.388, "c": 9.269, "beta": 126.81}, "sites": [["Cu", "4a", 0, 0.2398, 0], ["P", "4a", 0.1345, 0.1022, 0.8203], ["P", "4a", 0.2435, 0.4534, 0.7368], ["P", "4a", 0.3646, 0.086, 0.6791], ["O", "4a", 0.0211, 0.1115, 0.8257], ["O", "4a", 0.1211, 0.038, 0.1813], ["O", "4a", 0.1546, 0.4017, 0.0852], ["O", "4a", 0.1629, 0.3303, 0.7866], ["O", "4a", 0.2659, 0.0539, 0.01], ["O", "4a", 0.2802, 0.2855, 0.6477], ["O", "4a", 0.3584, 0.4602, 0.4103], ["O", "4a", 0.3975, 0.0235, 0.3444], ["O", "4a", 0.4754, 0.1461, 0.6769]], "relaxed_in": "r²SCAN", "before_relaxation": {"source": "a calculated one from the Alexandria database", "space_group": "Cc", "cell": {"a": 13.164, "b": 6.48, "c": 9.445, "beta": 126.97}, "sites": [["Cu", "4a", 0, 0.2406, 0], ["P", "4a", 0.1364, 0.1019, 0.823], ["P", "4a", 0.2443, 0.4497, 0.7374], ["P", "4a", 0.3635, 0.086, 0.678], ["O", "4a", 0.0242, 0.1132, 0.8278], ["O", "4a", 0.1231, 0.0416, 0.1875], ["O", "4a", 0.1561, 0.405, 0.0885], ["O", "4a", 0.1653, 0.328, 0.7887], ["O", "4a", 0.2668, 0.0562, 0.0119], ["O", "4a", 0.2776, 0.2812, 0.6457], ["O", "4a", 0.3606, 0.4686, 0.4095], ["O", "4a", 0.3979, 0.0214, 0.3436], ["O", "4a", 0.4727, 0.1469, 0.6756]]}}, "values": {"formation_energy_eV_per_atom": -1.919, "energy_above_hull_meV_per_atom": 20, "cohesive_energy_eV_per_atom": 4.97, "band_gap_eV": 1.14, "gap_is_direct": false, "least_direct_gap_eV": 1.26, "density_g_per_cm3": 3.26, "volume_Å3_per_atom": 11.77, "magnetic_order": "ferromagnetic", "kind_of_order_is_decided_in_this_method": false, "net_moment_μB_per_formula_unit": 2.0, "dimensions_of_bonding": 3, "is_polar": true, "nearest_neighbours_Å": {"P–O": 1.49, "Cu–O": 1.94}, "neighbours": {"Cu": "6 O at 1.94 to 1.99 Å [CuO₆ octahedron, angles 84 to 98°]", "P1, P2 and P3": "4 O at 1.49 to 1.59 Å", "O1, O2, O3, O7, O8 and O9": "1 P at 1.49 to 1.50 Å and 1 Cu at 1.94 to 1.99 Å (P–O–Cu 132 to 140°)", "O4, O5 and O6": "2 P at 1.58 to 1.59 Å (142 to 155° apart)"}, "lowest_mixture_of_other_formulas": [{"formula": "CuP4O11", "space_group": "P-1", "share_of_atoms": 0.615, "formation_energy_eV_per_atom": -2.038, "structure_is_from": "the Materials Project"}, {"formula": "CuP2O6", "space_group": "C2/c", "share_of_atoms": 0.346, "formation_energy_eV_per_atom": -1.973, "structure_is_from": "the Materials Project"}, {"formula": "O2", "space_group": "C2/m", "share_of_atoms": 0.038, "formation_energy_eV_per_atom": -0.028, "structure_is_from": "the Materials Project"}], "energy_above_that_mixture_meV_per_atom": 20}, "notes_on_the_results": {"notes": ["DFT reaches this structure both by itself and after a learned potential has taken the relaxation's first steps. No distortion of lower symmetry was looked for, except any that an order of spins or orbitals brings, so the crystal may be unstable against one.", "Another state ties with parallel spins, which are shown by convention.", "Through its 6 O, Cu shares corners with 6 P. Through its 4 O, each P shares corners with 2 Cu and 2 P (P–O–P 142 to 155°).", "Another structure of this formula, one from the Materials Project in space group P2_12_12_1, lies 8 meV per atom above the crystal.", "The magnetic order is undecided, since the lowest states are too close to rank with confidence.", "The gap depends on the order: in r²SCAN and on the same k-points, another state, with opposed spins and no net moment, has a gap that is 0.15 eV wider.", "The band gap runs from the top of the valence bands at Γ in the majority spin to the bottom of the conduction bands at Γ in the other. The least direct gap within one spin lies at Γ.", "Without a U, the gap in r²SCAN of a compound with moments on an open d shell can be several times too narrow."]}, "run_times": {"relaxation_and_ground_state": ["The learned potential PET-MAD, first guess at the structure, which DFT may not use (26 atoms): 17 s on 4 vCPUs (AMD EPYC).", "r²SCAN single point, 16 runs (spin-polarised): from 10 s (26 atoms, 36 k-points) to 65 s (52 atoms, 72 k-points) on 16 vCPUs, summing to 6.5 min.", "r²SCAN single point, 2 runs (26 atoms, light settings): 12 s (36 k-points) and 21 s (32 k-points, spin-polarised) on 4 vCPUs (AMD EPYC).", "r²SCAN relaxation, 2 runs (26 atoms, spin-polarised): 30 s (36 k-points, 6 steps) and 41 s (60 k-points, 7 steps) on 16 vCPUs (AMD EPYC).", "r²SCAN single point with band energies, 3 runs (26 atoms, 144 k-points, spin-polarised): from 50 s (bands at 50 k-points) to 91 s (bands at 78 k-points) on 16 vCPUs, summing to 3.2 min.", "Together these used 3.0 vCPU-hours."]}}